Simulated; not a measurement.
{"material": "amorphous SiO₂/largely crystalline HfO₂ with an oxide layer of 50% Hg and 50% Sc", "family": "dipole layers between amorphous silica and largely crystalline hafnia", "design": {"dopant": "Sc", "codopant": "Hg", "share": 50}, "added_cations_1e14_per_cm2": {"Hg": 3.63, "Sc": 3.63}, "method": "Learned potentials made this structure. NEP89 quenched the two films, and PET-MAD relaxed them, and then, with every mass set to 25 u, melted the middle of the stack at 5000 K, held it at 3200 K for 4.5 ps, cooled it to 1400 K in 9 ps and then to 100 K, and relaxed it. r²SCAN at 500 eV (PAW, Γ point, dipole correction) then relaxed it for up to 12 steps, towards 0.12 eV/Å. Atoms tagged 0 stayed where the potentials put them, and those tagged 2 moved as one body. The undoped stacks' and crystalline oxides' values were calculated beforehand in the DFT code, with the same PAW files. A threshold shift is the vacuum step of a blank, which is the same stack with a layer of HfO₂, less this stack's.", "check_against_measurements": "This method missed its check: for six elements, differences between mean shifts were 0.32 V off, where 0.25 was allowed and predicting no change gives 0.44. That supports a large change's direction, and not its size. The other quantities are unchecked. No measured shift was compared for Hg. Measured with Sc alone, in other stacks: −0.05 V for a whole film of its oxide, with fixed charge taken out (Adachi et al., ECS Transactions 11(4), 157, 2007).", "limits": "There is no silicon channel, gate metal or fixed charge, and the layer was put at the interface by hand. The potentials have no explicit long-range electrostatics. PET-MAD's energies favour large dipoles more than r²SCAN's do, so it probably exaggerates differences between layers. The slab's free faces can set its gap. The melt's height is fixed by an assumed volume for each oxide, which the added thickness mostly repeats.", "note": "This is one small glass. Its step scatters from glass to glass by 0.6 to 1.2 V, depending on the layer, so only the mean of many is a prediction. A state's shares are as the DFT code divides it among the atoms, and another division would give other shares.", "zero_of_the_shifts": "The blank only adds HfO₂ to HfO₂, which should shift nothing, yet its vacuum step lies 0.26 ± 0.05 V from that of the stack with no layer, for an unknown cause. So the zero of these shifts is unsure by about that much, and those from the blank were mostly more negative than the measured ones.", "r2SCAN": {"vacuum_step_hafnia_less_silica_eV": -1.795, "slab_gap_eV": 3.186, "highest_filled_state_shares": {"Si": 0.04, "O": 0.79, "Hf": 0.0, "Hg": 0.17, "Sc": 0.0}, "lowest_empty_state_shares": {"Si": 0.02, "O": 0.53, "Hf": 0.11, "Hg": 0.32, "Sc": 0.04}, "threshold_shift_V": -0.288, "largest_force_left_eV_per_angstrom": 0.503, "dopants": {"Hg": {"effective_coordination_number": 2.27, "oxygen_bond_angstrom": 2.039, "share_of_its_oxygens_on_Si": 0.38, "share_of_its_oxygens_on_Hf": 0.5}, "Sc": {"effective_coordination_number": 4.67, "oxygen_bond_angstrom": 2.066, "share_of_its_oxygens_on_Si": 0.53, "share_of_its_oxygens_on_Hf": 0.47}}, "Si_O_Si_bridges": 40, "oxygens_on_one_Si": 16, "O_O_bonds": 0}, "structure_from_the_learned_potentials": {"cell_angstrom": [10.5, 10.5, 29.0], "elements": "Si Si Si O O Si O Si O O O O O Si O Si O Si O O O Si O O Si O O O O O Si Si Si O Si Si O Si O O O O Si O Si O O O O O Si Si O O O Si Si O O O Si O O Si O O O O O O O O Hf O O O Hf O O O O O O O O O O O Hf Hf O O O O Hf O Hf Hf Hf Hf Hf O O O O Hf O Hf O Hf Hf O O O O Hf O O Hf O Hf Hf Hf O O Hf Hf O Hf Hf O O O O Hf O O O O O O O O O O Hg O Hg O O Hg O Sc Sc Sc O O O Hg Sc O O", "tags": "100000100111101010100010000011111100110000011010001111111110111101101000122212212212222111111221112121211212122211211122211221112212212111221221111111111111111111", "positions_angstrom": [[2.898, 4.126, 17.763], [4.351, 6.326, 8.872], [2.448, 8.462, 8.023], [2.838, 4.144, 6.183], [7.627, 9.33, 5.325], [5.653, 1.527, 7.773], [5.336, 0.534, 8.993], [7.677, 0.293, 6.02], [6.146, 0.677, 6.453], [0.482, 7.005, 13.999], [9.272, 9.076, 13.702], [3.755, 6.432, 10.389], [0.196, 6.403, 17.991], [7.079, 5.138, 6.126], [7.785, 9.705, 11.725], [1.261, 4.443, 6.433], [1.73, 3.883, 10.464], [0.442, 7.311, 6.374], [4.587, 8.93, 10.594], [1.574, 8.473, 6.64], [0.241, 3.421, 5.632], [9.214, 2.897, 5.948], [2.402, 7.56, 16.123], [8.537, 1.519, 5.289], [8.112, 7.9, 5.956], [5.745, 7.101, 8.714], [7.882, 7.853, 7.576], [10.353, 6.924, 7.825], [9.593, 3.924, 9.868], [10.121, 0.384, 11.904], [10.365, 7.546, 9.352], [9.106, 10.181, 10.82], [10.445, 8.498, 14.612], [0.448, 6.184, 10.276], [7.291, 6.694, 8.566], [4.309, 4.074, 6.862], [5.344, 7.01, 12.333], [7.739, 9.399, 13.336], [3.362, 9.729, 8.371], [4.557, 2.524, 7.174], [8.149, 4.062, 5.564], [8.451, 0.153, 7.438], [8.473, 1.536, 8.306], [9.702, 8.822, 10.173], [4.164, 10.217, 9.702], [7.405, 5.312, 7.717], [1.378, 8.314, 9.253], [3.285, 7.091, 7.938], [7.002, 2.208, 8.376], [9.685, 7.836, 5.521], [4.195, 7.612, 11.449], [6.869, 1.78, 13.291], [8.374, 6.695, 9.756], [7.602, 5.375, 13.046], [0.351, 2.865, 12.43], [9.814, 1.687, 12.829], [3.974, 1.253, 12.246], [8.846, 0.893, 9.769], [3.015, 2.553, 12.484], [4.376, 4.826, 8.296], [1.795, 3.507, 12.047], [2.4, 4.905, 16.461], [6.906, 8.335, 14.194], [0.528, 4.559, 9.588], [0.984, 4.418, 8.053], [3.525, 0.77, 10.748], [2.899, 7.878, 12.452], [9.368, 2.627, 7.546], [7.088, 0.288, 14.0], [7.318, 6.586, 5.391], [1.026, 5.926, 5.795], [5.529, 4.662, 5.936], [6.28, 9.873, 19.591], [3.832, 6.432, 21.888], [6.319, 1.186, 23.648], [3.832, 9.932, 21.89], [0.964, 2.641, 19.584], [6.361, 6.433, 21.691], [1.114, 6.428, 21.712], [4.439, 3.478, 17.786], [6.318, 4.684, 23.645], [3.519, 1.178, 23.708], [5.643, 5.21, 15.369], [8.759, 8.18, 23.711], [1.073, 4.679, 23.668], [6.319, 8.189, 23.641], [9.088, 2.925, 21.896], [3.142, 1.465, 15.834], [9.32, 8.374, 18.08], [6.31, 6.422, 19.455], [7.668, 4.605, 19.844], [2.058, 2.726, 17.833], [8.03, 6.63, 18.312], [6.361, 9.939, 21.687], [2.37, 6.429, 23.291], [5.12, 4.769, 20.055], [1.34, 6.471, 19.674], [3.689, 1.177, 17.696], [10.206, 1.177, 22.191], [1.44, 9.891, 19.467], [7.612, 9.93, 23.276], [8.02, 9.179, 19.363], [1.115, 9.93, 21.71], [4.599, 8.834, 15.601], [2.504, 4.884, 19.135], [2.37, 2.928, 23.291], [7.194, 3.646, 17.615], [10.203, 4.677, 22.194], [9.802, 4.808, 16.275], [7.611, 6.43, 23.278], [2.37, 9.93, 23.292], [9.088, 9.928, 21.894], [1.177, 9.505, 14.553], [5.39, 8.167, 20.116], [6.363, 2.928, 21.688], [6.212, 3.271, 19.486], [2.726, 9.96, 17.768], [0.12, 9.867, 18.023], [7.611, 2.926, 23.277], [3.519, 8.179, 23.707], [4.95, 4.682, 22.172], [0.943, 6.228, 16.06], [9.077, 4.776, 18.36], [1.116, 2.924, 21.709], [3.834, 2.931, 21.892], [3.818, 8.181, 17.45], [5.856, 3.443, 16.167], [9.803, 2.824, 18.261], [4.949, 8.183, 22.17], [4.951, 1.182, 22.171], [2.548, 7.972, 19.244], [1.074, 8.181, 23.668], [8.757, 4.676, 23.709], [1.917, 4.91, 12.845], [10.204, 8.18, 22.193], [10.456, 4.656, 19.982], [5.546, 1.325, 19.795], [5.044, 6.687, 17.985], [1.075, 1.181, 23.668], [8.761, 1.176, 23.71], [9.976, 7.905, 16.056], [9.089, 6.429, 21.899], [3.518, 4.681, 23.706], [10.481, 1.044, 20.122], [5.264, 9.71, 17.885], [1.271, 1.537, 15.207], [8.055, 9.887, 16.822], [8.448, 4.81, 11.271], [3.753, 0.074, 13.294], [2.513, 1.161, 19.63], [8.696, 4.825, 14.639], [8.253, 2.134, 12.492], [3.081, 9.062, 14.305], [6.193, 10.074, 15.992], [1.39, 6.597, 12.202], [5.555, 1.748, 12.339], [9.895, 1.534, 14.441], [6.753, 2.802, 14.512], [8.961, 1.137, 17.428], [6.169, 6.494, 13.97], [10.489, 8.115, 19.996], [5.563, 1.396, 16.627]]}, "structure_after_r2SCAN": {"cell_angstrom": [10.5, 10.5, 29.0], "elements": "Si Si Si O O Si O Si O O O O O Si O Si O Si O O O Si O O Si O O O O O Si Si Si O Si Si O Si O O O O Si O Si O O O O O Si Si O O O Si Si O O O Si O O Si O O O O O O O O Hf O O O Hf O O O O O O O O O O O Hf Hf O O O O Hf O Hf Hf Hf Hf Hf O O O O Hf O Hf O Hf Hf O O O O Hf O O Hf O Hf Hf Hf O O Hf Hf O Hf Hf O O O O Hf O O O O O O O O O O Hg O Hg O O Hg O Sc Sc Sc O O O Hg Sc O O", "tags": "100000100111101010100010000011111100110000011010001111111110111101101000122212212212222111111221112121211212122211211122211221112212212111221221111111111111111111", "positions_angstrom": [[3.043, 3.856, 17.392], [4.351, 6.326, 8.872], [2.448, 8.462, 8.023], [2.838, 4.144, 6.183], [7.627, 9.33, 5.325], [5.653, 1.527, 7.773], [5.349, 0.541, 8.992], [7.677, 0.293, 6.02], [6.146, 0.677, 6.453], [0.617, 6.788, 13.618], [9.337, 8.768, 13.263], [3.758, 6.441, 10.411], [0.38, 6.173, 17.613], [7.079, 5.138, 6.126], [7.771, 9.644, 11.477], [1.261, 4.443, 6.433], [1.813, 4.12, 10.594], [0.442, 7.311, 6.374], [4.66, 8.943, 10.537], [1.574, 8.473, 6.64], [0.241, 3.421, 5.632], [9.214, 2.897, 5.948], [2.474, 7.444, 15.947], [8.537, 1.519, 5.289], [8.112, 7.9, 5.956], [5.745, 7.101, 8.714], [7.882, 7.853, 7.576], [10.353, 6.924, 7.825], [9.658, 3.918, 9.983], [10.153, 0.283, 11.81], [10.466, 7.565, 9.319], [9.136, 10.146, 10.686], [10.512, 8.232, 14.197], [0.463, 6.203, 10.218], [7.291, 6.694, 8.566], [4.309, 4.074, 6.862], [5.511, 7.057, 12.249], [7.838, 9.286, 13.065], [3.362, 9.729, 8.371], [4.557, 2.524, 7.174], [8.149, 4.062, 5.564], [8.451, 0.153, 7.438], [8.473, 1.536, 8.306], [9.69, 8.827, 9.961], [4.178, 10.21, 9.668], [7.405, 5.312, 7.717], [1.455, 8.305, 9.293], [3.285, 7.091, 7.938], [7.002, 2.208, 8.376], [9.685, 7.836, 5.521], [4.318, 7.654, 11.434], [6.974, 1.682, 12.975], [8.278, 6.656, 9.808], [7.466, 5.498, 13.057], [0.502, 2.731, 12.329], [9.853, 1.647, 12.644], [4.089, 1.172, 12.121], [8.916, 0.931, 9.733], [3.163, 2.474, 12.467], [4.376, 4.826, 8.296], [1.929, 3.444, 12.112], [2.618, 4.762, 16.166], [7.062, 8.339, 14.102], [0.548, 4.578, 9.606], [0.984, 4.418, 8.053], [3.453, 0.733, 10.678], [3.02, 7.818, 12.43], [9.368, 2.627, 7.546], [7.268, 0.217, 13.706], [7.318, 6.586, 5.391], [1.026, 5.926, 5.795], [5.529, 4.662, 5.936], [6.533, 9.57, 19.186], [4.067, 6.143, 21.514], [6.554, 0.896, 23.273], [4.067, 9.642, 21.516], [1.155, 2.399, 19.189], [6.596, 6.143, 21.316], [1.349, 6.139, 21.337], [4.556, 3.168, 17.43], [6.553, 4.394, 23.271], [3.754, 0.889, 23.334], [5.634, 5.022, 15.192], [8.994, 7.89, 23.337], [1.308, 4.389, 23.294], [6.554, 7.899, 23.266], [9.323, 2.636, 21.522], [2.914, 0.459, 15.608], [9.58, 8.156, 17.697], [6.552, 6.11, 19.11], [7.896, 4.35, 19.473], [2.186, 2.455, 17.302], [8.246, 6.409, 17.951], [6.596, 9.65, 21.312], [2.606, 6.14, 22.917], [5.349, 4.436, 19.694], [1.502, 6.158, 19.295], [3.779, 0.971, 17.327], [10.441, 0.888, 21.817], [1.723, 9.589, 19.165], [7.847, 9.641, 22.901], [8.331, 9.02, 18.99], [1.35, 9.641, 21.336], [4.806, 8.274, 15.224], [2.596, 4.438, 18.825], [2.605, 2.638, 22.916], [7.369, 3.388, 17.255], [10.438, 4.387, 21.819], [10.021, 4.576, 15.919], [7.846, 6.14, 22.904], [2.605, 9.64, 22.917], [9.323, 9.638, 21.52], [1.183, 9.295, 14.142], [5.633, 7.869, 19.735], [6.598, 2.639, 21.314], [6.473, 2.969, 19.145], [3.377, 9.603, 17.864], [0.538, 9.531, 17.626], [7.846, 2.637, 22.903], [3.754, 7.89, 23.333], [5.185, 4.392, 21.798], [1.146, 6.026, 15.631], [9.303, 4.567, 17.973], [1.351, 2.634, 21.335], [4.069, 2.641, 21.518], [4.108, 7.788, 17.187], [5.98, 3.251, 15.854], [9.987, 2.592, 17.917], [5.184, 7.894, 21.795], [5.186, 0.892, 21.797], [2.793, 7.556, 18.938], [1.31, 7.891, 23.294], [8.992, 4.387, 23.335], [2.103, 4.758, 13.035], [10.439, 7.89, 21.819], [10.632, 4.401, 19.626], [5.785, 1.009, 19.377], [5.236, 6.232, 17.688], [1.31, 0.892, 23.294], [8.996, 0.886, 23.336], [10.074, 7.643, 15.659], [9.324, 6.14, 21.525], [3.753, 4.392, 23.332], [10.703, 0.773, 19.748], [5.83, 9.062, 17.398], [1.096, 1.087, 15.073], [8.365, 9.698, 16.42], [8.428, 4.939, 11.307], [4.043, -0.027, 13.158], [2.684, 1.003, 19.226], [8.735, 4.906, 14.457], [8.338, 2.13, 12.196], [3.16, 9.15, 14.308], [6.416, 9.745, 15.621], [1.761, 6.329, 11.953], [5.67, 1.645, 12.012], [9.793, 1.522, 14.264], [6.801, 2.694, 14.182], [9.143, 0.927, 17.104], [5.965, 6.63, 14.069], [10.731, 7.846, 19.646], [5.536, 1.087, 16.211]]}, "run_times": ["melt and quench of 2 cells with the learned potential PET-MAD, 64 runs (162 atoms): 2,800 to 8,957 s each on 4 vCPUs (AMD EPYC, Intel Xeon).", "r²SCAN relaxation, 122 runs (162 atoms): 133 to 1,452 s each on 16 vCPUs (AMD EPYC, Intel Xeon).", "HSE06 single point, 2 runs (162 atoms): 422 to 810 s each on 16 vCPUs (AMD EPYC, Intel Xeon)."]}